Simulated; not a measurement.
{"formula": "Na2GaF5", "space_group": "Cmcm", "property": "relaxed structure and formation energy", "method": {"name": "r²SCAN", "program": "dft", "known_error": "On oxides and halides in our tests, it missed measured formation enthalpies by 0.07 eV per atom and volumes by 1% on average. Its competing phases and elements may have used any of our builds. Put on one zero, their energies agreed within 0.13 meV per atom in nine of ten, but about one magnetic run in fifty ended in another state."}, "notes": ["A learned potential took the relaxation's first steps, and DFT finished it. No distortion of lower symmetry was looked for, except any that an order of spins or orbitals brings, so the crystal may be unstable against one.", "The hull is built from a list of measured and predicted phases of these elements, in the same method. Most of those were relaxed by a learned potential and then loosely by DFT, which in a few left the potential's cell as it was.", "A label such as F1 counts that element's sites, in the structure's order.", "The formation energy is relative to bcc Na, α-Ga and F₂ molecules.", "Our list of phases has no other structure of this formula, so none was compared.", "The gap of a halide in r²SCAN is typically 25 to 35% too narrow, by our tests."], "structure": {"cell": {"a": 3.901, "b": 11.242, "c": 10.443}, "sites": [["Na", "8f", 0, 0.1394, 0.0664], ["Ga", "4c", 0, 0.8364, 0.25], ["F", "4c", 0, 0.3167, 0.25], ["F", "8f", 0, 0.0485, 0.6242], ["F", "8f", 0, 0.2787, 0.617]], "relaxed_in": "r²SCAN", "before_relaxation": {"source": "a calculated one from the Alexandria database", "space_group": "Cmcm", "cell": {"a": 3.973, "b": 11.386, "c": 10.63}, "sites": [["Na", "8f", 0, 0.1385, 0.0676], ["Ga", "4c", 0, 0.8347, 0.25], ["F", "4c", 0, 0.3135, 0.25], ["F", "8f", 0, 0.0495, 0.6248], ["F", "8f", 0, 0.2806, 0.6171]]}}, "values": {"formation_energy_eV_per_atom": -2.975, "energy_above_hull_meV_per_atom": 32, "cohesive_energy_eV_per_atom": 4.15, "band_gap_eV": 6.64, "gap_is_direct": true, "least_direct_gap_eV": 6.64, "density_g_per_cm3": 3.06, "volume_Å3_per_atom": 14.31, "magnetic_order": "none", "dimensions_of_bonding": 3, "is_polar": false, "nearest_neighbours_Å": {"Ga–F": 1.84, "Na–F": 2.2}, "neighbours": {"Na": "6 F at 2.20 to 2.77 Å", "Ga": "6 F (2 at 1.84, 2 at 1.90 and 2 at 1.96 Å) [GaF₆ octahedron, angles 86 to 95°]", "F1": "2 Ga at 1.96 Å (167° apart) and 2 Na at 2.77 Å", "F2": "1 Ga at 1.84 Å and 2 Na at 2.20 and 2.24 Å", "F3": "1 Ga at 1.90 Å and 3 Na (2 at 2.22 and 1 at 2.47 Å)"}, "shortest_distances_of_other_pairs_Å": {"Na–Ga": 3.32, "Na–Na": 3.43, "Ga–Ga": 3.9}, "lowest_mixture_of_other_formulas": [{"formula": "Na3GaF6", "space_group": "P2_1/c", "share_of_atoms": 0.625, "formation_energy_eV_per_atom": -3.024, "structure_is_by_analogy": true}, {"formula": "NaGaF4", "space_group": "Pbcn", "share_of_atoms": 0.375, "formation_energy_eV_per_atom": -2.979, "structure_is_by_analogy": true}], "energy_above_that_mixture_meV_per_atom": 32}, "notes_on_the_results": {"notes": ["Through its 6 F, Na shares edges with 3 Na and 3 Ga, and corners with 3 Na (Na–F–Na 88 to 123°) and 1 Ga. Through its 6 F, Ga shares edges with 6 Na, and corners with 2 Na and 2 Ga (Ga–F–Ga 167°).", "The relaxed crystal is itself among the listed phases, one from Alexandria.", "No moments survive from a start with parallel spins.", "The band gap is direct, at Γ."]}, "run_times": {"relaxation_and_ground_state": ["The learned potential PET-MAD, first guess at the structure, which DFT may not use (16 atoms): 9 s on 4 vCPUs (AMD EPYC).", "r²SCAN single point, 2 runs (16 atoms): 9 s (48 k-points, spin-polarised) and 10 s (180 k-points) on 4 vCPUs (AMD EPYC).", "r²SCAN relaxation (16 atoms, 48 k-points, 4 steps): 8 s on 4 vCPUs (AMD EPYC).", "r²SCAN single point with band energies (16 atoms, 48 k-points, bands at 82 k-points): 3 s on 16 vCPUs (AMD EPYC).", "r²SCAN single point with band energies (16 atoms, 48 k-points, bands at 11 k-points): 7 s on 4 vCPUs (AMD EPYC).", "Together these used 3.7 vCPU-minutes."]}}